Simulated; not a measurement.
{"material": "Cu₃Sn", "family": "compounds of solder joints and wire bonds", "design": {"compound": "Cu3Sn", "pad": "Cu", "solder": "Sn"}, "formula": "Cu3Sn", "started_from": "a measured structure of the plain compound (Müller and Lidin, Acta Crystallographica B, 2014; Crystallography Open Database 2310774)", "space_group_of_that_start": "Cmcm", "method": "r²SCAN, at 0 K, with the cell and atoms relaxed and without spin–orbit coupling", "check_against_measurements": {"summary": "For plain compounds the change of volume passed its check against diffraction, where differences between two missed by 1.6 percentage points (root mean square, 106 crystals), or 2.1 for those of Fe and Co (19). Differences in the heat missed calorimetry's by 11 kJ for each mole of atoms on 44 crystals, and by 9 on 8 of Fe and Co. Young's modulus was compared with measurements on 15, one of them calculated in another structure, while Fe₃Al, tried later, gave no value. The energy above rivals is unchecked.", "properties": {"change of volume": {"bar": "met", "least_change_taken_as_resolved": "2.2 percentage points"}, "heat of reaction": {"bar": "missed, with an error in a change of 11 kJ for each mole of atoms, against a bar of 8 and 27 for predicting no change", "least_change_taken_as_resolved": "11.1 kJ/mol of atoms"}, "Young's modulus": {"bar": "missed, with an error in a ratio of a factor of 1.33, against a bar of 1.22 and 1.58 for predicting no change", "least_change_taken_as_resolved": "34%"}}}, "warnings": "The compound is in the lowest of the ordered structures that were tried, which isn't always the one that is known, and it may form only when hot or under pressure. Most measured compounds of Cu, Ni, Fe and Co give out more heat than is calculated, so a positive heat needn't mean that one doesn't form. The rivals are the elements and a list of binary compounds, calculated in the same way, with no solid solutions or ternary compounds. Phonons aren't tested.", "volume_change_on_forming_from_the_solid_elements_percent": -9.4, "heat_of_formation_kJ_per_mole_of_atoms": -0.19, "energy_above_its_rivals_kJ_per_mole_of_atoms": 2.31, "rivals_lowest_mixture_by_shares_of_the_atoms": {"Cu": 0.5, "CuSn": 0.5}, "largest_move_of_an_atom_on_relaxing_angstrom": 0.05, "largest_strain_of_the_cells_shape_percent": 1.1, "passes_the_test_of_stability": true, "test_of_stability": "On relaxing, no atom moves by over 0.6 Å and the cell's shape strains by at most 12%. The crystal also lies at most 5 kJ for each mole of atoms above its rivals, or, if the compound without additives already lies above its own rivals, at most 5 kJ more than that.", "volume_cubic_angstrom_per_atom": 14.017, "density_g_per_cm3": 9.162, "structure_before_relaxing": {"cell_angstrom": [[2.76, -23.895, 0.0], [2.76, 23.895, 0.0], [0.0, 0.0, 4.333]], "symbols": ["Cu", "Cu", "Cu", "Cu", "Cu", "Cu", "Cu", "Cu", "Cu", "Cu", "Cu", "Cu", "Cu", "Cu", "Cu", "Cu", "Cu", "Cu", "Cu", "Cu", "Cu", "Cu", "Cu", "Cu", "Cu", "Cu", "Cu", "Cu", "Cu", "Cu", "Sn", "Sn", "Sn", "Sn", "Sn", "Sn", "Sn", "Sn", "Sn", "Sn"], "fractional_positions": [[0.9691, 0.0309, 0.25], [0.0309, 0.9691, 0.75], [0.8696, 0.1304, 0.25], [0.1304, 0.8696, 0.75], [0.7692, 0.2308, 0.25], [0.2308, 0.7692, 0.75], [0.6692, 0.3308, 0.25], [0.3308, 0.6692, 0.75], [0.5686, 0.4314, 0.25], [0.4314, 0.5686, 0.75], [0.2545, 0.2225, 0.25], [0.7455, 0.7775, 0.75], [0.2225, 0.2545, 0.75], [0.7775, 0.7455, 0.25], [0.6625, 0.8307, 0.25], [0.3375, 0.1693, 0.75], [0.8307, 0.6625, 0.75], [0.1693, 0.3375, 0.25], [0.5631, 0.9317, 0.25], [0.4369, 0.0683, 0.75], [0.9317, 0.5631, 0.75], [0.0683, 0.4369, 0.25], [0.464, 0.032, 0.25], [0.536, 0.968, 0.75], [0.032, 0.464, 0.75], [0.968, 0.536, 0.25], [0.3651, 0.1327, 0.25], [0.6349, 0.8673, 0.75], [0.1327, 0.3651, 0.75], [0.8673, 0.6349, 0.25], [0.4662, 0.5338, 0.25], [0.5338, 0.4662, 0.75], [0.3662, 0.6338, 0.25], [0.6338, 0.3662, 0.75], [0.2661, 0.7339, 0.25], [0.7339, 0.2661, 0.75], [0.1663, 0.8337, 0.25], [0.8337, 0.1663, 0.75], [0.0668, 0.9332, 0.25], [0.9332, 0.0668, 0.75]]}, "structure_after_relaxing": {"cell_angstrom": [[2.7163, -24.0096, 0.0], [2.7163, 24.0096, 0.0], [0.0, 0.0, 4.2986]], "symbols": ["Cu", "Cu", "Cu", "Cu", "Cu", "Cu", "Cu", "Cu", "Cu", "Cu", "Cu", "Cu", "Cu", "Cu", "Cu", "Cu", "Cu", "Cu", "Cu", "Cu", "Cu", "Cu", "Cu", "Cu", "Cu", "Cu", "Cu", "Cu", "Cu", "Cu", "Sn", "Sn", "Sn", "Sn", "Sn", "Sn", "Sn", "Sn", "Sn", "Sn"], "fractional_positions": [[0.96983, 0.03017, 0.25], [0.03017, 0.96983, 0.75], [0.87051, 0.12949, 0.25], [0.12949, 0.87051, 0.75], [0.77022, 0.22978, 0.25], [0.22978, 0.77022, 0.75], [0.66996, 0.33004, 0.25], [0.33004, 0.66996, 0.75], [0.56932, 0.43068, 0.25], [0.43068, 0.56932, 0.75], [0.25351, 0.22229, 0.25], [0.74649, 0.77771, 0.75], [0.22229, 0.25351, 0.75], [0.77771, 0.74649, 0.25], [0.66063, 0.82936, 0.25], [0.33937, 0.17064, 0.75], [0.82936, 0.66063, 0.75], [0.17064, 0.33937, 0.25], [0.56229, 0.9313, 0.25], [0.43771, 0.0687, 0.75], [0.9313, 0.56229, 0.75], [0.0687, 0.43771, 0.25], [0.46279, 0.03193, 0.25], [0.53721, 0.96807, 0.75], [0.03193, 0.46279, 0.75], [0.96807, 0.53721, 0.25], [0.36452, 0.13367, 0.25], [0.63548, 0.86633, 0.75], [0.13367, 0.36452, 0.75], [0.86633, 0.63548, 0.25], [0.46593, 0.53407, 0.25], [0.53407, 0.46593, 0.75], [0.36558, 0.63442, 0.25], [0.63442, 0.36558, 0.75], [0.26561, 0.73439, 0.25], [0.73439, 0.26561, 0.75], [0.16563, 0.83437, 0.25], [0.83437, 0.16563, 0.75], [0.06628, 0.93372, 0.25], [0.93372, 0.06628, 0.75]]}, "hill_moduli_GPa": {"young": 128.9, "bulk": 124.6, "shear": 48.5}, "elastic_constants_in_the_relaxed_structures_axes_GPa": [[192.9, 86.5, 91.4, 0.0, -0.0, -0.0], [86.5, 161.2, 105.9, 0.0, -0.0, -0.0], [91.4, 105.9, 208.0, 0.0, -0.0, -0.0], [0.0, 0.0, 0.0, 55.3, -0.0, -0.0], [-0.0, -0.0, -0.0, -0.0, 61.3, 0.0], [-0.0, -0.0, -0.0, -0.0, 0.0, 38.6]], "elasticity": "Voigt order xx, yy, zz, yz, xz, xy, with engineering shears, from stresses under strains of about 1% with the atoms relaxed. The moduli are Hill's means for random grains.", "run_times": ["r²SCAN relaxation of the cell, 2 runs (40 atoms): 423 to 992 s each on 16 vCPUs (AMD EPYC).", "r²SCAN relaxation in a strained cell, 8 runs (40 atoms): 429 to 895 s each on 16 vCPUs (AMD EPYC, Intel Xeon).", "r²SCAN relaxation in a strained cell (40 atoms): 351 s on 60 vCPUs (AMD EPYC).", "r²SCAN bands in the DFT code (40 atoms): 187 s on 16 vCPUs (Intel Xeon)."]}